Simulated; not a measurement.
{"formula": "TbRhSn", "space_group": "P-62m", "property": "electron–phonon coupling and superconductivity", "method": {"name": "Harmonic phonons and their coupling to the electrons by linear response in r²SCAN, without spin–orbit coupling, and then the isotropic Eliashberg equations, with an assumed μ* of 0.13, the conventional value (arXiv:cond-mat/9604124), which we take at the phonons' root mean square energy", "program": "our DFT code", "known_error": "In our tests on 39 superconductors it gave 0.3 to 5.5 times the measured transition temperature, and typically 1.3 times, on 20 its λ was typically 1.5 times the value inferred from experiment, and a few metals that hardly superconduct, or don't, got transitions of up to 12 K, but no crystal in those tests has 4f moments."}, "notes": ["The mesh of phonons stands for a supercell 15 Å wide. The electrons' smearing of 0.4 eV, with which the phonons were calculated, can hide a weak charge-density wave. For the sums over the Fermi surface, the phonons and their coupling were interpolated onto a much denser mesh.", "The 4f moments of Tb, which would break the pairs and could remove any transition, are left out.", "Our own script gets the gap at 0 K, which is Δ and not 2Δ, from the isotropic transition by Mitrović's fit, the coherence length from that gap, and the penetration depth from λ and the plasma energy, as means over directions for a crystal without defects.", "The remaining notes are on the crystal's structure and ground state.", "Tb is calculated as trivalent, with its 4f electrons held in the core, so their moment and levels are left out. Its PAW file is pslibrary's, regenerated with an added f projector that was set by agreement with VASP.", "The ground state's values with spin–orbit coupling are our DFT code's without it, plus the changes that VASP finds in r²SCAN, since our DFT code can't add it with our PAW files that hold 4f electrons in the core."], "caution": "Some of these results are doubtful; see the notes after them.", "values": {"electron_phonon_coupling_lambda": 0.68, "lambda_by_the_element_that_moves": {"Tb": 0.22, "Rh": 0.23, "Sn": 0.23}, "three_lowest_branches_share_of_lambda_percent": 51, "most_strongly_coupled_share_of_the_zone_that_gives_half_of_lambda_percent": 20, "superconducting_temperature_without_4f_moments_K": 1.5, "superconducting_temperature_at_other_mu_star_without_4f_moments_K": {"0.10": 2.1, "0.16": 0.99}, "superconducting_temperature_anisotropic_without_4f_moments_K": 3.3, "superconducting_temperature_by_mcmillans_formula_without_4f_moments_K": 1.8, "superconducting_temperature_by_allen_and_dynes_formula_without_4f_moments_K": 1.9, "superconducting_gap_without_4f_moments_meV": 0.23, "gap_spread_without_4f_moments_percent": 260, "london_penetration_depth_without_4f_moments_nm": 77, "coherence_length_without_4f_moments_nm": 220, "sommerfeld_coefficient_with_phonon_enhancement_mJ_per_K2_per_mol_of_formula_units": 6.7, "states_of_both_spins_at_fermi_level_per_eV_per_atom": 0.56, "plasma_energy_eV": 3.3, "root_mean_square_fermi_speed_1e6_m_per_s": 0.4, "coupling_weighted_logarithmic_mean_phonon_energy_meV": 6.4, "coupling_weighted_root_mean_square_phonon_energy_meV": 11, "lambda_times_mean_square_phonon_energy_meV2": 77, "phonon_energy_below_which_half_of_lambda_lies_meV": 7.9, "highest_phonon_energy_meV": 24}, "structure": {"cell": {"a": 7.524, "c": 3.852}, "sites": [["Tb", "3f", 0.4072, 0, 0], ["Rh", "1a", 0, 0, 0], ["Rh", "2d", "1/3", "2/3", 0.5], ["Sn", "3g", 0.7399, 0, 0.5]], "relaxed_in": "r²SCAN", "starting_structure": "a calculated one from the Materials Project"}, "ground_state": {"method": "r²SCAN", "program": "our DFT code", "energy_above_hull_meV_per_atom": 0, "magnetic_order_without_4f_moments": "none"}, "notes_on_the_results": {"notes": ["The density of states is averaged over much less than 0.1 eV, and a mean over that range differs from it.", "The anisotropic transition temperature is from equations that let the gap vary over the Fermi surface, and follow the density of states away from the Fermi level. At a quarter of that temperature, the middle 90% of the states at the Fermi level have gaps of 0.13 to 0.74 meV, a spread of 258% of their mean. Those gaps fall into two groups, with about 90% of the states near 0.15 and the rest near 0.74 meV.", "The isotropic gap and coherence length may be far off in a crystal with two groups of gaps.", "With an eighth of the points on the mesh for the Fermi surface, λ comes out 5% lower, and the transition 0.1 K lower. The density of states on the mesh for the Fermi surface is 4% below the converged one, so λ is probably about as much too low. The figure that is given for the states at the Fermi level is the converged one, and not the mesh's. There were 3 runs, in which the phonons' mesh, the k-points and the Fermi surface's mesh stood for supercells of the following widths. At 11, 34 and 92 Å, the Fermi surface wasn't well resolved, and λ was 2.03. At 11, 34 and 138 Å, some phonons came out imaginary between the calculated wavevectors. The run at 15, 30 and 121 Å gave this result. Since another run had very soft or imaginary phonons, the crystal may be nearly unstable, and the result is rougher than usual.", "The remaining notes are on the crystal's structure and ground state.", "Learned potentials relaxed some other structures of this formula and put them higher, and DFT didn't calculate them, so one may still be lower."]}, "run_times": {"this_property": ["Our DFT code, r²SCAN single point, 2 runs (9 atoms): 12 s (54 k-points) and 28 s (637 k-points) on 4 vCPUs (Intel Xeon).", "Our DFT code, r²SCAN relaxation (9 atoms, 250 k-points, 4 steps): 32 s on 4 vCPUs (Intel Xeon).", "Our DFT code, r²SCAN DFPT electron–phonon coupling with its ground state, Boltzmann resistivity and Eliashberg equations, 2 runs (9 atoms): 9.8 min (128 k-points, 16-point q-mesh, 8,192-point fine k- and q-mesh) and 13 min (324 k-points, 12-point q-mesh, 6,144-point fine k- and q-mesh) on 60 vCPUs (Intel Xeon).", "Our DFT code, r²SCAN DFPT electron–phonon coupling with its ground state, Boltzmann resistivity and Eliashberg equations, completed despite an imaginary phonon (9 atoms, 324 k-points, 12-point q-mesh, 20,736-point fine k- and q-mesh): 13 min on 60 vCPUs (Intel Xeon).", "Together these used 37 vCPU-hours."]}}